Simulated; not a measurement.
{"material": "amorphous Ta₀.₆Mg₀.₄O₁.₉ on GaN", "family": "amorphous insulators on GaN and silicon carbide", "design": {"channel": "GaN", "host": "Ta", "guest": "Mg", "share": 0.4, "nitrogen": 0}, "what": "one cell of amorphous Ta₀.₆Mg₀.₄O₁.₉", "formula": "Mg15Ta22O70", "method": "Quenched from the melt with the learned potential PET-MAD, which also gave the vibrations, and relaxed with its cell in r²SCAN (our DFT code). The gap with vibrations is from one snapshot, so its difference from the gap at rest is noisy. A gap is at Γ. It passes over one filled level for every 20 anions, and up to as many empty ones that are spread over fewer than ten atoms. The optical permittivity is from r²SCAN in VASP.", "check_against_measurements": {"summary": "Barriers for holes were compared with 18 photoemission values from three groups, mostly of simple oxides on GaN. A change of insulator within one group's values was 0.63 eV off, against 1.03 eV for predicting no change, but among the metal oxides alone it was hardly better than predicting no change. Barriers for electrons failed the same check (1.6 eV off, no better than no change), and oxynitrides, the interface's own dipole and the other properties are unchecked.", "properties": {"barrier for holes": {"bar": "missed, with an error in a change of 0.63 eV, where 0.5 was allowed and predicting no change gives 1.03", "least_change_taken_as_resolved": "0.65 eV"}}, "failed": {"barrier for electrons": "an error in a change of 1.63 eV, against a bar of 0.50 and 1.60 for predicting no change"}}, "known_limit": "Against 12 measured cases on GaN and SiC, ten of this method's conduction edges were within about 0.8 eV, as often high as low. MgO's was about 3 eV too low, and that of an oxide of Al and Ti 1.5 eV too high. So a change in the barrier for electrons between insulators was no better than predicting none.", "caveats": ["By our own rule, a cell is partly crystallised if its cations' strongest Bragg peak is over half a perfect crystal's. Glassy ones have 0.15 to 0.4 of it, and some lie between.", "The hybrid's gaps of these glasses can miss those of real films by about 2 eV either way. Silica's is 9.9 eV against a measured 8.9 (Afanas'ev and Stesmans, 2000), and MgO's barriers on GaN are 2.3 eV for holes and 0.1 for electrons, against a measured 1.2 and 2.8 (Supardan and colleagues, 2019)."], "quench_ps": 14.7, "partly_crystallised": false, "density_g_cm3": 6.022, "optical_permittivity_zz": 3.442, "gap_ev": {"r2scan": 4.291, "hse06": 5.396, "dielectric_dependent_pbe0": 6.557, "dielectric_dependent_pbe0_with_vibrations": 6.404}, "cations": {"Mg": {"anions_around": 4.867, "median_bond_angstrom": 2.034}, "Ta": {"anions_around": 5.591, "median_bond_angstrom": 1.958}}, "largest_force_left_ev_angstrom": 0.033, "structure_from_learned_potential": {"lattice_angstrom": [[11.477, 0.0, 0.0], [0.0, 11.477, 0.0], [0.0, 0.0, 11.477]], "sites_fractional": [["O", 0.8869, 0.5018, 0.3971], ["Ta", 0.0391, 0.184, 0.373], ["O", 0.6846, 0.3182, 0.4717], ["O", 0.8614, 0.5289, 0.8276], ["Mg", 0.7354, 0.6016, 0.4782], ["Mg", 0.6426, 0.162, 0.7432], ["Mg", 0.9665, 0.0314, 0.0972], ["Ta", 0.5751, 0.3856, 0.3635], ["Ta", 0.8518, 0.5442, 0.2401], ["Ta", 0.8908, 0.2153, 0.8471], ["O", 0.1768, 0.4737, 0.7101], ["O", 0.5388, 0.3694, 0.0294], ["O", 0.8999, 0.7456, 0.949], ["O", 0.3937, 0.9963, 0.3325], ["O", 0.0944, 0.0744, 0.4859], ["O", 0.5038, 0.8625, 0.6992], ["O", 0.9056, 0.2393, 0.4507], ["Ta", 0.8291, 0.3504, 0.5523], ["O", 0.6273, 0.5382, 0.8359], ["O", 0.0177, 0.911, 0.7733], ["O", 0.4508, 0.2809, 0.4286], ["O", 0.299, 0.1816, 0.5411], ["O", 0.4015, 0.8287, 0.1506], ["Mg", 0.4005, 0.0135, 0.7153], ["O", 0.7855, 0.0899, 0.8172], ["O", 0.2684, 0.0258, 0.0998], ["O", 0.9971, 0.1204, 0.2359], ["O", 0.5393, 0.8535, 0.4745], ["O", 0.3249, 0.9471, 0.5756], ["O", 0.6627, 0.5226, 0.3479], ["O", 0.7427, 0.9637, 0.611], ["O", 0.3777, 0.7271, 0.3755], ["Ta", 0.5766, 0.8831, 0.8525], ["Ta", 0.6678, 0.0133, 0.1422], ["Ta", 0.5878, 0.5055, 0.6834], ["O", 0.7691, 0.303, 0.9299], ["O", 0.2941, 0.6707, 0.5997], ["O", 0.9576, 0.8464, 0.3518], ["O", 0.76, 0.7665, 0.4819], ["Ta", 0.4746, 0.8374, 0.3126], ["O", 0.5417, 0.0388, 0.8396], ["Ta", 0.1111, 0.0533, 0.8555], ["O", 0.6156, 0.304, 0.235], ["O", 0.1357, 0.7654, 0.1744], ["O", 0.8102, 0.6994, 0.2289], ["O", 0.3242, 0.4042, 0.9573], ["O", 0.5694, 0.3305, 0.7101], ["Ta", 0.6571, 0.8292, 0.5944], ["Mg", 0.063, 0.4809, 0.4491], ["O", 0.4334, 0.4656, 0.2825], ["Ta", 0.0988, 0.7808, 0.3297], ["Ta", 0.3753, 0.4295, 0.1294], ["Mg", 0.2775, 0.3048, 0.3954], ["O", 0.9895, 0.5494, 0.1663], ["O", 0.2586, 0.4602, 0.4755], ["Ta", 0.0015, 0.5016, 0.7668], ["Ta", 0.4379, 0.2708, 0.6019], ["O", 0.0802, 0.9414, 0.9835], ["Mg", 0.1258, 0.5941, 0.0679], ["O", 0.4699, 0.4538, 0.5569], ["O", 0.7734, 0.442, 0.1329], ["Ta", 0.5208, 0.7221, 0.0724], ["Ta", 0.0391, 0.7817, 0.8746], ["O", 0.1699, 0.7302, 0.9569], ["O", 0.0385, 0.6676, 0.757], ["O", 0.7052, 0.8023, 0.7784], ["Ta", 0.6871, 0.3185, 0.0738], ["Mg", 0.8002, 0.7838, 0.0795], ["O", 0.4499, 0.5767, 0.0553], ["O", 0.3456, 0.2715, 0.1678], ["Mg", 0.7926, 0.8431, 0.3289], ["O", 0.1111, 0.4872, 0.917], ["O", 0.671, 0.6875, 0.0167], ["O", 0.2354, 0.1476, 0.3214], ["Ta", 0.3126, 0.5187, 0.6264], ["Mg", 0.8817, 0.9974, 0.7042], ["O", 0.9689, 0.447, 0.6034], ["Mg", 0.2313, 0.8589, 0.0651], ["Mg", 0.4803, 0.481, 0.906], ["Mg", 0.3986, 0.794, 0.5661], ["O", 0.1249, 0.6307, 0.3894], ["O", 0.0145, 0.3342, 0.8094], ["O", 0.4624, 0.7898, 0.9252], ["O", 0.1065, 0.3324, 0.3663], ["Mg", 0.2919, 0.5767, 0.3454], ["O", 0.5115, 0.0823, 0.144], ["O", 0.2456, 0.5146, 0.1696], ["Ta", 0.3563, 0.1045, 0.1994], ["O", 0.5762, 0.7317, 0.2313], ["O", 0.8091, 0.2644, 0.6834], ["O", 0.1846, 0.2064, 0.8945], ["O", 0.3266, 0.3229, 0.7201], ["Mg", 0.7551, 0.6507, 0.8703], ["O", 0.7394, 0.4881, 0.6051], ["O", 0.735, 0.1607, 0.1102], ["O", 0.6318, 0.9043, 0.0232], ["O", 0.004, 0.1208, 0.7431], ["Ta", 0.2558, 0.0354, 0.4611], ["O", 0.5062, 0.1301, 0.6365], ["O", 0.1983, 0.8941, 0.3868], ["Ta", 0.2069, 0.3599, 0.8487], ["O", 0.5992, 0.6575, 0.6079], ["O", 0.6429, 0.9403, 0.2865], ["O", 0.8254, 0.9411, 0.1427], ["O", 0.4248, 0.5362, 0.7537], ["O", 0.9716, 0.1429, 0.9674], ["O", 0.251, 0.0043, 0.8016]]}, "structure_after_r2scan": {"lattice_angstrom": [[11.364, -0.007, 0.17], [-0.007, 11.58, -0.141], [0.17, -0.141, 11.456]], "sites_fractional": [["O", 0.8893, 0.5119, 0.3962], ["Ta", 0.0434, 0.1861, 0.3688], ["O", 0.6821, 0.3236, 0.4754], ["O", 0.861, 0.5278, 0.8365], ["Mg", 0.7426, 0.5994, 0.4818], ["Mg", 0.6432, 0.1608, 0.7408], ["Mg", 0.966, 0.0321, 0.096], ["Ta", 0.5753, 0.3906, 0.3679], ["Ta", 0.8503, 0.5475, 0.2398], ["Ta", 0.8916, 0.2097, 0.8441], ["O", 0.1788, 0.4693, 0.712], ["O", 0.5386, 0.3685, 0.0344], ["O", 0.8995, 0.7473, 0.9449], ["O", 0.3896, 0.9988, 0.3347], ["O", 0.0873, 0.0792, 0.4863], ["O", 0.5001, 0.8619, 0.7001], ["O", 0.9041, 0.2431, 0.4456], ["Ta", 0.83, 0.3488, 0.5557], ["O", 0.6254, 0.5395, 0.837], ["O", 0.0215, 0.9076, 0.7708], ["O", 0.4508, 0.2795, 0.4258], ["O", 0.2979, 0.1833, 0.5422], ["O", 0.3991, 0.8305, 0.1547], ["Mg", 0.4042, 0.0145, 0.7145], ["O", 0.7858, 0.0866, 0.8115], ["O", 0.2706, 0.0257, 0.0993], ["O", 0.0007, 0.1229, 0.2316], ["O", 0.5375, 0.8536, 0.4755], ["O", 0.3194, 0.9513, 0.5778], ["O", 0.6663, 0.5241, 0.3493], ["O", 0.7438, 0.9592, 0.6094], ["O", 0.373, 0.7316, 0.3824], ["Ta", 0.5755, 0.8876, 0.8536], ["Ta", 0.6718, 0.0173, 0.1423], ["Ta", 0.5884, 0.5064, 0.6842], ["O", 0.7678, 0.2985, 0.9283], ["O", 0.2945, 0.6707, 0.6089], ["O", 0.9554, 0.8416, 0.3493], ["O", 0.7586, 0.7635, 0.4777], ["Ta", 0.4731, 0.8388, 0.314], ["O", 0.5387, 0.0412, 0.8354], ["Ta", 0.1112, 0.05, 0.8553], ["O", 0.6198, 0.3052, 0.2391], ["O", 0.1431, 0.7636, 0.1735], ["O", 0.8049, 0.6992, 0.2235], ["O", 0.322, 0.3973, 0.9603], ["O", 0.5678, 0.3326, 0.71], ["Ta", 0.6546, 0.8271, 0.5933], ["Mg", 0.0616, 0.4848, 0.4475], ["O", 0.4354, 0.4658, 0.2827], ["Ta", 0.0997, 0.7794, 0.3293], ["Ta", 0.3746, 0.4252, 0.1315], ["Mg", 0.2785, 0.3073, 0.3963], ["O", 0.9911, 0.5536, 0.1656], ["O", 0.2604, 0.464, 0.4752], ["Ta", 0.0019, 0.4974, 0.7714], ["Ta", 0.4414, 0.2683, 0.5986], ["O", 0.0801, 0.94, 0.9826], ["Mg", 0.1303, 0.596, 0.0674], ["O", 0.4738, 0.4527, 0.5546], ["O", 0.7764, 0.4419, 0.1307], ["Ta", 0.5117, 0.7178, 0.073], ["Ta", 0.0419, 0.7798, 0.8703], ["O", 0.1709, 0.7296, 0.9527], ["O", 0.039, 0.6619, 0.7547], ["O", 0.7025, 0.8016, 0.7753], ["Ta", 0.6885, 0.3179, 0.0766], ["Mg", 0.8005, 0.7863, 0.0788], ["O", 0.4448, 0.573, 0.0511], ["O", 0.3427, 0.2707, 0.1745], ["Mg", 0.7895, 0.8429, 0.3264], ["O", 0.1091, 0.4868, 0.9177], ["O", 0.6657, 0.7014, 0.013], ["O", 0.2308, 0.1478, 0.3255], ["Ta", 0.3135, 0.5198, 0.627], ["Mg", 0.8863, 0.9924, 0.6982], ["O", 0.9706, 0.4423, 0.6044], ["Mg", 0.2334, 0.8598, 0.0606], ["Mg", 0.4797, 0.4705, 0.9047], ["Mg", 0.3905, 0.7977, 0.5647], ["O", 0.1261, 0.6333, 0.391], ["O", 0.0154, 0.3303, 0.8087], ["O", 0.4603, 0.8001, 0.9338], ["O", 0.1082, 0.3352, 0.3663], ["Mg", 0.2941, 0.5789, 0.3468], ["O", 0.5142, 0.0859, 0.148], ["O", 0.2453, 0.514, 0.1722], ["Ta", 0.3554, 0.1044, 0.2014], ["O", 0.5659, 0.7232, 0.2306], ["O", 0.8088, 0.2609, 0.6837], ["O", 0.1838, 0.2043, 0.8922], ["O", 0.3277, 0.3193, 0.7205], ["Mg", 0.753, 0.6543, 0.8676], ["O", 0.7453, 0.4899, 0.6096], ["O", 0.742, 0.1624, 0.1116], ["O", 0.6461, 0.9243, 0.0104], ["O", 0.0088, 0.1158, 0.7402], ["Ta", 0.2512, 0.037, 0.4645], ["O", 0.51, 0.1297, 0.6311], ["O", 0.1931, 0.8949, 0.3913], ["Ta", 0.2068, 0.3559, 0.8487], ["O", 0.6012, 0.6553, 0.6088], ["O", 0.6355, 0.9335, 0.2808], ["O", 0.8277, 0.9407, 0.1496], ["O", 0.4227, 0.532, 0.756], ["O", 0.9697, 0.1386, 0.9641], ["O", 0.2555, 0.0006, 0.8066]]}, "run_times": ["r²SCAN and HSE06 on the channel's crystal in our DFT code (4 atoms): 11 s on 16 vCPUs (Intel Xeon).", "melt, quench and vibrations of the glass with PET-MAD, 6 runs (107 atoms): 2,184 to 2,443 s each on 4 vCPUs (AMD EPYC).", "r²SCAN relaxation of the glass in our DFT code, 6 runs (107 atoms): 145 to 549 s each on 16 vCPUs (AMD EPYC, Intel Xeon).", "levels of the glass in our DFT code, once with HSE06 and twice with dielectric-dependent PBE0, 6 runs (107 atoms): 219 to 254 s each on 16 vCPUs (AMD EPYC).", "melt and quench of the insulator on the channel with PET-MAD, 10 runs (293 atoms): 754 to 2,366 s each on 16 vCPUs (AMD EPYC, Intel Xeon).", "r²SCAN relaxation of the stack in our DFT code, 10 runs (383 atoms): 491 to 1,265 s each on 16 vCPUs (AMD EPYC, Intel Xeon)."]}